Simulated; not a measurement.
{"formula": "Zn2Sn", "space_group": "Imm2", "property": "Mössbauer parameters", "of": {"nucleus": "119Sn"}, "method": {"name": "r²SCAN", "program": "dft", "known_error": "In our tests its isomer shifts missed 27 measured ones by 0.12 mm/s on average, and its splittings were typically a quarter off, and too large for tin(II)."}, "notes": ["The parameters are for atoms at rest. Velocities are for the γ ray of 23.87 keV. The splitting has the sign of eQVzz, for the excited level's tabulated quadrupole moment Q of −132 mb (Stone, IAEA, INDC(NDS)-0833, 2021).", "The isomer shift is against CaSnO₃ or SnO₂, from the density at the nucleus by a straight line that is fitted to the measured shifts of 27 sites. How well it ranks similar crystals hasn't been tested.", "Spin–orbit coupling is left out, which can move the gradients at and beside Sn. In our tests it moved some heavy elements' by next to nothing, and Bi's in Bi₂Se₃ by over half.", "The remaining notes are on the crystal's structure and ground state.", "r²SCAN puts grey tin, the reference for Sn, about 0.1 eV per atom too far below white tin, the metal (against the real difference in Mehl et al., arXiv:2010.07168). So a metal's formation energy can be about 0.1 eV too high for each Sn atom, as our fit to measured intermetallics also finds, with a wide scatter. That changes its energy above the hull only where elemental Sn is a competing phase."], "structure": {"cell": {"a": 4.251, "b": 11.808, "c": 4.657}, "sites": [["Zn", "2a", 0, 0, 0], ["Zn", "2b", 0, 0.5, 0.1745], ["Zn", "4d", 0, 0.1137, 0.5037], ["Sn", "4d", 0, 0.3366, 0.6371]], "relaxed_in": "r²SCAN", "starting_structure": "a calculated one from the Alexandria database"}, "values": {"sites": {"Sn": {"isomer_shift_mm_per_s": 2.46, "quadrupole_splitting_mm_per_s": 0.71, "Vzz_1e21_V_per_m2": -8.32, "asymmetry": {"from": 0.39, "to": 0.41}, "Vzz_axis": "towards a neighbouring Zn"}}}, "ground_state": {"method": "r²SCAN", "program": "dft", "energy_above_hull_meV_per_atom": 94, "magnetic_order": "none"}, "notes_on_the_results": {"notes": ["By Löwdin's projections, Sn's valence shell holds 1.82 s and 3.26 p electrons, of which the p orbital along the axis of Vzz holds 1.15 electrons, and the two across it 1.05 each on average. These counts move charge from anions to cations, so they compare only between sites with like neighbours, and to about 0.03 electron. In our tests an imbalance of under 0.2 electron followed the gradient poorly. In a few test crystals an s electron was worth about +3.6 mm/s of shift, and a p electron −0.4.", "The remaining notes are on the crystal's structure and ground state.", "The crystal's relaxation began in space group P1 with 6 atoms in the primitive cell, and ended within 0.03 Å of the higher symmetry of space group Imm2."]}, "run_times": {"this_property": ["r²SCAN single point with electric field gradients, 2 runs (6 atoms): 43 s (3,600 k-points) and 46 s (1,760 k-points) on 16 vCPUs (AMD EPYC).", "r²SCAN single point (6 atoms, 864 k-points): 30 s on 16 vCPUs (AMD EPYC).", "Together these used 32 vCPU-minutes."]}}